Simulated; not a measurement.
{"formula": "SrIn2As2", "space_group": "P6_3/mmc", "property": "the elastic constants, and the bulk, shear and Young's moduli", "method": {"name": "small strains, starting from the crystal as relaxed in vdW-DF2", "program": "VASP 6.6.1", "run_in": "vdW-DF2", "as_run": ["VASP strained the relaxed crystal, in vdW-DF2."], "in_general": "The cell is strained slightly along each independent direction, its atoms are relaxed, and the elastic constants are read from the stresses, in the ground state's own method and magnetic order. The moduli are Hill's means for a dense polycrystal at 0 K. They say how a perfect crystal gives at first, and nothing of when it yields or breaks. Our DFT code, VASP or ABINIT gives the forces and stresses, and our own scripts fit the constants to them. Outside our DFT code they also relax the atoms, and they correct VASP's stress for its cutoff."}, "notes": ["VASP strained the relaxed crystal, in vdW-DF2."], "values": {"bulk_modulus_in_GPa": 33, "shear_modulus_in_GPa": 23, "Young's_modulus_in_GPa": 56}, "structure": {"cell": {"a": 4.437, "c": 18.749}, "sites": [["Sr", "2a", 0, 0, 0], ["In", "4f", "1/3", "2/3", 0.1723], ["As", "4f", "1/3", "2/3", 0.6066]], "relaxed_in": "vdW-DF2", "starting_structure": "a calculated one from the Materials Project"}, "notes_on_the_results": {"notes": ["Elastic constants in GPa (atoms relaxed under strains of about 1%, x along a and y in the plane of a and b): C₁₁ = 64.8, C₁₂ = 14.0, C₁₃ = 18.8, C₃₃ = 65.3, C₄₄ = 21.7.", "A polycrystal, by Hill's mean: bulk modulus 33.1 GPa, shear modulus 23.2 GPa, Young's modulus 56.5 GPa, Poisson's ratio 0.22."]}, "run_times": {"this_calculation": ["The learned potential PET-OMat, finite-difference Hessian to precondition DFT's relaxation, 5 runs (10 atoms): 9 to 15 s each on 4 vCPUs, summing to 67 s.", "VASP, vdW-DF2 relaxation in a fixed cell for the elastic constants, 5 runs (10 atoms, 507 k-points): from 8.0 min (2 steps) to 43 min (3 steps) on 16 vCPUs (AMD EPYC), summing to 93 min.", "VASP, vdW-DF2 single point for the elastic constants (10 atoms, 507 k-points): 3.6 min on 16 vCPUs (AMD EPYC).", "Together these used 26 vCPU-hours."]}}